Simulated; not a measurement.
{"formula": "NaTl2F7", "space_group": "R-3m", "property": "relaxed structure and formation energy", "method": {"name": "r²SCAN", "program": "our DFT code", "known_error": "On oxides and halides in our tests, it missed measured formation enthalpies by 0.07 eV per atom and volumes by 1% on average. Its competing phases and elements may have used any of our builds. Put on one zero, their energies agreed within 0.13 meV per atom in nine of ten, but about one magnetic run in fifty ended in another state."}, "notes": ["A learned potential took the relaxation's first steps, and DFT finished it. No distortion of lower symmetry was looked for, except any that an order of spins or orbitals brings, so the crystal may be unstable against one.", "The values with spin–orbit coupling rest on a further run, with no atom moved. All the others leave it out. In our tests on six compounds, our DFT code and VASP differed by 0.01 eV per atom on average in the coupling's effect on the formation energy.", "The hull is built from a list of measured and predicted phases of these elements, in the same method. Most of those were relaxed by a learned potential and then loosely by DFT, which in a few left the potential's cell as it was.", "Without spin–orbit coupling, which lowers free atoms of Tl, Pb, Bi and Po, the cohesive energy is too high.", "A label such as F1 counts that element's sites, in the structure's order.", "The formation energy is relative to bcc Na, hcp Tl and F₂ molecules.", "Our list of phases has no other structure of this formula, so none was compared.", "The gap of a halide in r²SCAN is typically 25 to 35% too narrow, by our tests."], "values": {"formation_energy_eV_per_atom": -2.2, "energy_above_hull_meV_per_atom": 28, "cohesive_energy_eV_per_atom": 3.34, "band_gap_eV": 2.43, "gap_is_direct": false, "least_direct_gap_eV": 2.77, "density_g_per_cm3": 6.82, "volume_Å3_per_atom": 13.75, "magnetic_order": "none", "formation_energy_with_spin_orbit_eV_per_atom": -2.172, "band_gap_with_spin_orbit_eV": 2.41, "least_direct_gap_with_spin_orbit_eV": 2.77, "dimensions_of_bonding": 3, "is_polar": false, "nearest_neighbours_Å": {"Tl–F": 2.1, "Na–F": 2.42}, "neighbours": {"Na": "8 F (2 at 2.42 and 6 at 2.44 Å) [NaF₈ cube]", "Tl": "8 F at 2.10 to 2.34 Å [TlF₈ cube]", "F1": "2 Tl at 2.14 Å (180° apart)", "F2": "3 Tl at 2.34 Å and 1 Na at 2.42 Å", "F3": "3 Tl at 2.33 Å", "F4": "1 Tl at 2.10 Å and 3 Na at 2.44 Å"}, "shortest_distances_of_other_pairs_Å": {"Na–Tl": 3.77, "Na–Na": 3.92, "Tl–Tl": 3.92}, "lowest_mixture_of_other_formulas": [{"formula": "NaTlF4", "space_group": "P4/mmm", "share_of_atoms": 0.6, "formation_energy_eV_per_atom": -2.377, "structure_is_by_analogy": true}, {"formula": "TlF3", "space_group": "Pnma", "share_of_atoms": 0.4, "formation_energy_eV_per_atom": -2.006, "structure_is_from": "the Materials Project"}], "energy_above_that_mixture_meV_per_atom": 28}, "structure": {"cell": {"a": 3.924, "c": 30.933}, "sites": [["Na", "3a", 0, 0, 0], ["Tl", "6c", 0, 0, 0.4309], ["F", "3b", 0, 0, 0.5], ["F", "6c", 0, 0, 0.0781], ["F", "6c", 0, 0, 0.2185], ["F", "6c", 0, 0, 0.363]], "relaxed_in": "r²SCAN", "before_relaxation": {"source": "a calculated one from the Alexandria database", "space_group": "R-3m", "cell": {"a": 3.992, "c": 31.478}, "sites": [["Na", "3a", 0, 0, 0], ["Tl", "6c", 0, 0, 0.4312], ["F", "3b", 0, 0, 0.5], ["F", "6c", 0, 0, 0.0784], ["F", "6c", 0, 0, 0.2188], ["F", "6c", 0, 0, 0.3633]]}}, "notes_on_the_results": {"notes": ["Through its 8 F, Na shares edges with 6 Na and 6 Tl. Through its 8 F, Tl shares edges with 3 Na and 6 Tl, and a corner with 1 Tl.", "The relaxed crystal is itself among the listed phases, one from Alexandria.", "No moments survive from a start with parallel spins.", "The band gap is indirect, from the zone-boundary point k = (0.5, 0, 0.5) to Γ. The least direct gap lies at Γ. Here k is in the reciprocal axes of the conventional cell."]}, "run_times": {"relaxation_and_ground_state": ["The learned potential PET-MAD, first guess at the structure, which DFT may not use (10 atoms): 16 s on 4 vCPUs (AMD EPYC).", "Our DFT code, r²SCAN single point, 3 runs (10 atoms): from 4 s (64 k-points) to 15 s (392 k-points) on 4 vCPUs (Intel Xeon), summing to 31 s.", "Our DFT code, r²SCAN relaxation (10 atoms, 100 k-points, 5 steps): 14 s on 4 vCPUs (Intel Xeon).", "Our DFT code, r²SCAN single point with band energies, 2 runs (10 atoms, 100 k-points): 8 s (bands at 59 k-points) and 11 s (bands at 34 k-points) on 4 vCPUs (Intel Xeon).", "Our DFT code, r²SCAN+SOC single point with band energies (10 atoms, 64 k-points, bands at 9 k-points): 16 s on 4 vCPUs (Intel Xeon).", "Together these used 6.4 vCPU-minutes."]}}